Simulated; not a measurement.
{"formula": "Rh2ZnIn", "space_group": "P4/mmm", "property": "electric field gradients and quadrupole couplings", "method": {"name": "r²SCAN", "program": "dft", "known_error": "In our tests on 74 crystals, 83 quadrupole couplings of various elements lay typically 10% from the measured ones, and within 25% four times in five, though small ones can be far off."}, "notes": ["The gradients are for atoms at rest. Vzz is the tensor's principal value of largest size. A coupling is the size of eQVzz/h, for the isotope's tabulated quadrupole moment Q (Stone, IAEA, INDC(NDS)-0833, 2021).", "Spin–orbit coupling is left out, which can move the gradients at and beside In. In our tests it moved some heavy elements' by next to nothing, and Bi's in Bi₂Se₃ by over half."], "caution": "Some of these results are doubtful; see the notes after them.", "structure": {"cell": {"a": 4.368, "c": 3.129}, "sites": [["Rh", "2e", 0, 0.5, 0.5], ["Zn", "1a", 0, 0, 0], ["In", "1c", 0.5, 0.5, 0]], "relaxed_in": "r²SCAN", "starting_structure": "a calculated one from the Open Quantum Materials Database"}, "values": {"sites": {"Rh": {"Vzz_1e21_V_per_m2": -1.85, "asymmetry": 0.27}, "Zn": {"Vzz_1e21_V_per_m2": -0.44, "asymmetry": 0.0, "isotope": "67Zn", "quadrupole_coupling_size_MHz": 1.29, "highest_NQR_line_MHz": 0.386}, "In": {"Vzz_1e21_V_per_m2": 0.98, "asymmetry": 0.0, "Vzz_axis": "along c", "isotope": "115In", "quadrupole_coupling_size_MHz": 18.2, "highest_NQR_line_MHz": 3.04}}}, "ground_state": {"method": "r²SCAN", "program": "dft", "energy_above_hull_meV_per_atom": 20, "magnetic_order": "none"}, "notes_on_the_results": {"notes": ["By Löwdin's projections, In's p orbital along the axis of Vzz holds 0.70 electrons, and the two across it 0.82 each on average. These counts move charge from anions to cations, so they compare only between sites with like neighbours, and to about 0.03 electron. In our tests an imbalance of under 0.2 electron followed the gradient poorly.", "At Rh and Zn, a coarser mesh of k-points may change the gradient by up to a quarter, or by 0.04 × 10²¹ V/m² where it is small.", "The remaining notes are on the crystal's structure and ground state.", "The crystal lies 20 meV per atom above another structure of this formula, one from the Materials Project in space group Fm-3m."]}, "run_times": {"this_property": ["r²SCAN single point with electric field gradients (4 atoms, 16,200 k-points): 23 s on 16 vCPUs (Intel Xeon).", "r²SCAN single point with electric field gradients (4 atoms, 6,422 k-points): 46 s on 4 vCPUs (Intel Xeon).", "r²SCAN single point (4 atoms, 3,388 k-points): 50 s on 4 vCPUs (Intel Xeon).", "Together these used 13 vCPU-minutes."]}}